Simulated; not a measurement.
{"formula": "Ni2Pt", "space_group": "C2/m", "property": "orbital make-up of the electronic states", "method": {"name": "r²SCAN, with Löwdin's projections of the states", "program": "our DFT code", "known_error": "In our tests on 61 crystals, our DFT code and VASP agreed within 0.05 eV on a centre and 1 point on a share nine times in ten, but another choice of orbitals often changes a share by 10 to 60% of itself, and typically moves a centre by 0.1 eV, or by 0.3 for an early metal's d and 0.7 for a metal's p."}, "notes": ["Our DFT code projects the states on free atoms' orbitals, made orthogonal by Löwdin's method, and our own script averages over energy, so counts and shares are approximate.", "A shell's centre is the mean energy of the middle 80% of its filled states, over all its element's atoms, and its marks are the means around their 10% and 90% points. Its count includes its share of the bonds, so a formally empty shell has one too.", "Energies are from the Fermi level, and states are counted down to −12 eV. A shell may have gaps between its marks, so its centre is a mean and needn't be a level. Weight in a distant band can pull a mark far out, and the centre too.", "Densities of states are of both spins, and are converged to about 5%, except beside narrow peaks and in dips. Those at the Fermi level are averaged over about 0.1 eV, so beside a steep edge they take in its tail.", "The rest of the states lies in shells that aren't named, such as most elements' outer s, or in no orbital, as between the atoms. Most metals' empty p shells aren't projected on, so their neighbours' counts and shares take in part of that weight.", "These states are calculated without spin–orbit coupling, which would split Pt 5d.", "The remaining notes are on the crystal's structure and ground state.", "r²SCAN can give a metal moments that are too large, or that the real one lacks, and can choose the wrong order."], "values": {"filled_shells": {"Ni 3d": {"electrons_per_atom": 8.7, "centre_eV": -2.18, "lower_mark_eV": -4.4, "upper_mark_eV": -0.7}, "Pt 5d": {"electrons_per_atom": 9.0, "centre_eV": -3.88, "lower_mark_eV": -6.0, "upper_mark_eV": -1.0}}, "states_at_the_fermi_level_per_eV_per_atom": 1.21, "mean_states_per_eV_per_atom_in_ranges_from_the_fermi_level": {"−1.5 to 0 eV": 1.66, "−0.3 to 0 eV": 1.07, "0 to 0.3 eV": 1.19, "0 to 1.5 eV": 0.65}, "shares_at_the_fermi_level_percent": {"Ni 3d": 78, "Pt 5d": 14, "the rest": 7}, "states_at_the_fermi_level_per_eV_per_atom_of_its_element": {"Ni 3d": 1.42, "Pt 5d": 0.52}}, "structure": {"cell": {"a": 8.098, "b": 3.696, "c": 5.171, "beta": 107.14}, "sites": [["Ni", "2a", 0, 0, 0], ["Ni", "2c", 0, 0, 0.5], ["Ni", "4i", 0.3316, 0, 0.1641], ["Pt", "4i", 0.34, 0, 0.6791]], "relaxed_in": "r²SCAN", "starting_structure": "a calculated one from the Alexandria database"}, "ground_state": {"method": "r²SCAN", "program": "our DFT code", "energy_above_hull_meV_per_atom": 9, "magnetic_order": "ferromagnetic"}, "notes_on_the_results": {"notes": ["Within 1.5 eV of the Fermi level the density of states, per eV and atom and averaged over about 0.1 eV, is highest (2.46) at −1.25 eV. Within 1.5 eV of the Fermi level it is lowest (0.25) at +1.45 eV."]}, "run_times": {"this_property": ["Our DFT code, r²SCAN single point with density of states (6 atoms, 847 k-points, 5,200-point k-mesh for the density of states, spin-polarised): 1.7 min on 16 vCPUs (AMD EPYC)."]}}